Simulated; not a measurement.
{"formula": "SrAgZn", "space_group": "C2/m", "property": "Bader charges", "method": {"name": "r²SCAN, with Bader's analysis of the density", "program": "our DFT code", "known_error": "In our tests on over 100 crystals, our DFT code's and VASP's mean charges of an element differed by 0.01 e in the median, and by about 0.3 e at most, in perchlorates, where our DFT code's match a calculation with all the electrons."}, "notes": ["A Bader charge is not an oxidation state: in a salt it's usually smaller, and in an alloy it also counts how the atoms share the space.", "Our own script averages the atoms' charges, and gives any maximum of the density on a bond between two like atoms of a non-metal or metalloid to those atoms.", "Electrons between the atoms, as in an electride, count as an atom's unless the density has a maximum there."], "structure": {"cell": {"a": 11.062, "b": 4.73, "c": 7.791, "beta": 133.67}, "sites": [["Sr", "4i", 0.0485, 0, 0.3008], ["Ag", "4i", 0.3275, 0, 0.2609], ["Zn", "4i", 0.338, 0, 0.8971]], "relaxed_in": "r²SCAN", "starting_structure": "a calculated one from the Alexandria database"}, "values": {"mean_charges_e": {"Sr": 1.33, "Ag": -0.88, "Zn": -0.45}, "mean_basin_volumes_Å3": {"Sr": 20.5, "Ag": 29.1, "Zn": 24.1}}, "ground_state": {"method": "r²SCAN", "program": "our DFT code", "energy_above_hull_meV_per_atom": 17, "magnetic_order": "none"}, "run_times": {"this_property": ["Our DFT code, r²SCAN single point with Bader charges (6 atoms, 576 k-points): 41 s on 4 vCPUs (Intel Xeon)."]}}